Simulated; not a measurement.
{"formula": "ZnNiGe2O6", "space_group": "C2/c", "property": "effective masses", "method": {"name": "r²SCAN+U without spin–orbit coupling or phonons, as the bare bands' conductivity masses, averaged over each edge's carriers at 300 K", "program": "The DFT code and BoltzTraP2 26.3.1"}, "notes": ["A carrier's mass is the harmonic mean over directions.", "The distance to the next band is the least at one k-point, among the states within 0.1 eV of the edge.", "The moments are held in their order, which a real crystal may have lost at 300 K. Another order, even of nearly the same energy, can halve or double a heavy mass.", "These masses can depend strongly on the U, and with the same U two codes differed by a quarter in one of our tests. Real carriers in such a crystal may hop as small polarons, which are left out.", "The remaining notes are on the crystal's structure and ground state.", "In our tests on oxides of divalent Mn or Ni, the gap in r²SCAN with a U was mostly too narrow, by up to 1.8 eV.", "r²SCAN+U can choose the wrong magnetic order, or give one to a crystal that really has none."], "caution": "Some of these results are doubtful; see the notes after them.", "structure": {"cell": {"a": 9.676, "b": 8.964, "c": 5.169, "beta": 102.2}, "sites": [["Zn", "4e", 0, 0.2343, 0.25], ["Ni", "4e", 0, 0.5912, 0.25], ["Ge", "8f", 0.1994, 0.0938, 0.7846], ["O", "8f", 0.1159, 0.4119, 0.1317], ["O", "8f", 0.1172, 0.2458, 0.6161], ["O", "8f", 0.1396, 0.0678, 0.0873]], "relaxed_in": "r²SCAN+U (U = 2.4 eV on Ni)", "starting_structure": "a calculated one from the Materials Project"}, "values": {"electron_mass_mₑ": 0.32, "electron_masses_by_direction_mₑ": {"at 3° from the normal to the ab plane": 0.3, "at 3° from a": 0.33, "along b": 0.34}, "electron_density_of_states_mass_mₑ": 0.32, "effective_density_of_conduction_states_at_300_K_per_cm3": 4.5e+18, "distance_to_the_next_conduction_band_of_its_spin_eV": 1.72, "hole_mass_mₑ": 5.1, "hole_masses_by_direction_mₑ": {"along c": 2.5, "along b": 6.2, "normal to the bc plane": 41}, "hole_density_of_states_mass_mₑ": 9.6, "effective_density_of_valence_states_at_300_K_per_cm3": 7.5e+20, "distance_to_the_next_valence_band_of_its_spin_eV": 0.0}, "ground_state": {"method": "r²SCAN+U", "program": "dft", "energy_above_hull_meV_per_atom": 46, "magnetic_order": "antiferromagnetic"}, "notes_on_the_results": {"notes": ["The magnetic cell is twice as large as the crystal's primitive cell. That folds the bands, so the next band can be the same one, brought from another wavevector."], "on_the_method": {"known_error": "We have no test on magnets or on bands as narrow as its holes', whose masses depend strongly on the functional and the U, and whose real carriers often hop as small polarons."}}, "run_times": {"this_property": ["r²SCAN+U single point with band energies, 9 runs (40 atoms, 96 k-points, spin-polarised): from 55 s (bands at 48 k-points) to 2.7 min (bands at 265 k-points) on 16 vCPUs (AMD EPYC), summing to 17 min.", "BoltzTraP2, band interpolation and Boltzmann transport (40 atoms, 12 bands, 622 irreducible k-points): 23 s on 4 vCPUs (AMD EPYC).", "Together these used 4.5 vCPU-hours."]}}